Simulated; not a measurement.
{"formula": "NiRh2Ir", "space_group": "C2/m", "property": "magnetic ordering temperature, exchange couplings and magnons", "method": {"name": "r²SCAN linear response, with a classical Monte Carlo", "program": "The DFT code and UppASD 6.0.2"}, "notes": ["The spins are turned slightly, with all the electrons free to relax, and the energy is mapped on E = −Σ J e·e over pairs of unit vectors, so a positive J favours parallel spins.", "The model leaves out anisotropy, which can hold a collinear order against a small gain.", "The Curie–Weiss temperature is much rougher than an ordering temperature, and can have the wrong sign where couplings compete.", "A coupling's neighbours are the number of such pairs that an atom of its first site has, on average.", "The values leave out spin–orbit coupling.", "The remaining notes are on the crystal's structure and ground state.", "r²SCAN can give a metal moments that are too large, or that the real one lacks, and can choose the wrong order."], "caution": "Some of these results are doubtful; see the notes after them.", "values": {"neel_temperature_K": null, "mean_field_temperature_K": null, "curie_weiss_temperature_K": -23, "model_keeps_the_order": false, "magnon_bandwidth_meV": null, "mean_spins_with_what_they_induce_μB": {"Ni": 0.92}, "chief_couplings": [{"pair": "Ni–Ni", "distance_Å": 2.68, "neighbours": 2, "spins": "opposed", "J_meV": 7.8}, {"pair": "Ni–Ni", "distance_Å": 4.54, "neighbours": 2, "spins": "parallel", "J_meV": 6.1}, {"pair": "Ni–Ni", "distance_Å": 4.59, "neighbours": 4, "spins": "half opposed", "J_meV": 1.3}, {"pair": "Ni–Ni", "distance_Å": 5.27, "neighbours": 4, "spins": "opposed", "J_meV": -9.4}, {"pair": "Ni–Ni", "distance_Å": 5.88, "neighbours": 4, "spins": "half opposed", "J_meV": 0.4}, {"pair": "Ni–Ni", "distance_Å": 6.99, "neighbours": 8, "spins": "half opposed", "J_meV": {"from": -0.49, "to": -0.19}}, {"pair": "Ni–Ni", "distance_Å": 9.14, "neighbours": 2, "spins": "opposed", "J_meV": 1.4}]}, "structure": {"cell": {"a": 8.788, "b": 2.682, "c": 4.537, "beta": 100.33}, "sites": [["Ni", "2a", 0, 0, 0], ["Rh", "4i", 0.2504, 0, 0.7522], ["Ir", "2d", 0, 0.5, 0.5]], "relaxed_in": "r²SCAN", "starting_structure": "a calculated one from the Alexandria database"}, "ground_state": {"method": "r²SCAN", "program": "dft", "energy_above_hull_meV_per_atom": 30, "magnetic_order": "antiferromagnetic"}, "notes_on_the_results": {"notes": ["With all its spins parallel, the crystal lies 10 meV per spin above this order in r²SCAN, which is far less than in the model. So its spins don't follow the model, and none of these values can be relied on.", "In this calculation it is a metal.", "All of one atom's couplings add up to: Ni +37.3 meV. In such a sum each counts as positive where it favours this order. The model fades them out between 12 and 24 Å, and each sum is of the faded ones, though the chief couplings are given whole. In the model, parallel spins lie 22 meV per spin above this order, with the structure held.", "Cooled in UppASD, the model ends in a spiral or canted state, 4.2 meV per spin below this order. That gain is 18.6% of the cooled state's energy. In that state the Ni–Ni pairs at 2.68 Å that are opposed in this order have a mean cosine of +1.00, and the Ni–Ni pairs at 4.54 Å that are parallel in this order have a mean cosine of −0.97.", "In a classical Monte Carlo (UppASD) the cooled state orders at 113 K, against 173 K in mean field. Since that state isn't the collinear order that was calculated, neither of its temperatures is given as a value. Couplings from small turns may not hold so far from the calculated order, so they suggest only that turning some spins would lower it. Moments this small change their size as they turn, which the model leaves out, so the temperatures may be wrong by a factor of two or more.", "The response is on a k-mesh of 924 points, with a smearing of 0.1 eV.", "A metal's distant couplings converge slowly. In our test on 142 metals of up to 16 atoms, by the force theorem, a k-mesh 1.5 times as fine, with the couplings faded out by 36 Å, changed the mean-field temperature by a median 1%. It changed those stiffnesses and magnon speeds that we would give as values by a median 3%, and one in ten by over 14%, and it reversed the order's stability against small turns in 9 of the metals."]}, "run_times": {"this_property": ["r²SCAN single point (8 atoms, 144 k-points, spin-polarised, light settings): 20 s on 4 vCPUs (Intel Xeon).", "r²SCAN single point with exchange couplings (8 atoms, 924 k-points, spin-polarised): 9.5 min on 16 vCPUs (Intel Xeon).", "UppASD, classical Heisenberg Monte Carlo temperature scan with the model's ground state (2 spins and 1,096 couplings per cell, supercells of some thousands of spins): 9.3 min on 4 vCPUs (AMD EPYC).", "Together these used 3.2 vCPU-hours."]}}